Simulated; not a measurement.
{"formula": "BiCuMo2O8", "space_group": "P1", "property": "Bader charges", "method": {"name": "r²SCAN, with Bader's analysis of the density", "program": "our DFT code", "known_error": "In our tests on over 100 crystals, our DFT code's and VASP's mean charges of an element differed by 0.01 e in the median, and by about 0.3 e at most, in perchlorates, where our DFT code's match a calculation with all the electrons."}, "notes": ["Sites are numbered by element in the order of the structure's list, and are given only where an element's atoms differ by 0.05 e or more.", "A Bader charge is not an oxidation state: in a salt it's usually smaller, and in an alloy it also counts how the atoms share the space.", "Our own script averages the atoms' charges, and gives any maximum of the density on a bond between two like atoms of a non-metal or metalloid to those atoms.", "The values leave out spin–orbit coupling.", "The remaining notes are on the crystal's structure and ground state.", "r²SCAN binds monovalent Cu in oxides too weakly against divalent Cu and the metal, by about 0.1 eV for each Cu atom in our test against measurement. So it makes Cu₂O unstable against CuO and Cu, though the real one is stable.", "r²SCAN puts Cu's and Ag's filled d levels too high, so such a compound's gap is typically 0.8 to 1.5 eV too narrow, and can close."], "structure": {"cell": {"a": 4.985, "b": 6.056, "c": 6.143, "alpha": 110.06, "beta": 92.56, "gamma": 112.6}, "sites": [["Bi", "1a", 0, 0, 0], ["Cu", "1a", 0.4731, 0.9831, 0.4766], ["Mo", "1a", 0.2372, 0.4673, 0.6696], ["Mo", "1a", 0.7626, 0.5329, 0.3332], ["O", "1a", -0.0066, 0.2525, 0.7798], ["O", "1a", 0.0201, 0.753, 0.2311], ["O", "1a", 0.0374, 0.6939, 0.6668], ["O", "1a", 0.4496, 0.2918, 0.5222], ["O", "1a", 0.4982, 0.7246, 0.9261], ["O", "1a", 0.5091, 0.2792, 0.0737], ["O", "1a", 0.5495, 0.7091, 0.4764], ["O", "1a", 0.961, 0.3069, 0.3402]], "relaxed_in": "r²SCAN", "starting_structure": "a calculated one from the Alexandria database"}, "values": {"mean_charges_e": {"Bi": 2.14, "Cu": 0.91, "Mo": 2.78, "O": -1.08}, "charges_of_unlike_sites_e": {"O1": -1.0, "O2": -1.03, "O3": -1.17, "O4": -1.1, "O5": -1.02, "O6": -1.01, "O7": -1.1, "O8": -1.17}, "mean_basin_volumes_Å3": {"Bi": 17.4, "Cu": 13.3, "Mo": 9.1, "O": 13.6}}, "ground_state": {"method": "r²SCAN", "program": "our DFT code", "energy_above_hull_meV_per_atom": 14, "magnetic_order": "none"}, "run_times": {"this_property": ["Our DFT code, r²SCAN single point with Bader charges (12 atoms, 252 k-points): 22 s on 16 vCPUs (AMD EPYC)."]}}